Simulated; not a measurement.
{"material": "amorphous As₄₂Se₅₈", "nominal_atomic_percent": {"As": 42.0, "Se": 58.0}, "how_its_cells_were_made": "A learned potential (a NEP) cooled 6 melts of about 100 atoms (starting temperature 1200 K) at 0.7 K/ps, under 0.3 GPa, and another, PET-MAD, annealed them. VASP, in r²SCAN+rVV10 without spin, then relaxed each glass's atoms and volume at 0 K. The melts were cooled under a load, which was chosen to bring six trial glasses near their measured densities. So fast a quench leaves more disorder than a real glass has, and the composition may really crystallise or unmix.", "cell": "Number 1 of 6. One cell's values scatter about the glass's.", "atoms_in_the_cell": {"As": 42, "Se": 58}, "structure": {"method": "A learned potential's quench, last relaxed in r²SCAN+rVV10 by our DFT code.", "cubic_cell_side_angstrom": 14.245, "positions_angstrom": {"As": [[8.46, 10.33, 2.72], [11.78, 2.5, 2.91], [2.93, 7.56, 3.88], [9.39, 7.68, 9.36], [4.58, 11.04, 6.82], [8.19, 5.89, 10.6], [5.64, 2.85, 12.81], [2.44, 0.25, 11.3], [8.13, 13.41, 9.66], [14.11, 12.04, 1.45], [9.16, 0.83, 6.47], [7.49, 8.0, 2.72], [0.48, 8.42, 0.4], [12.6, 6.26, 7.4], [12.8, 1.32, 6.45], [5.64, 4.04, 9.21], [3.13, 5.43, 11.7], [3.23, 10.17, 1.75], [2.28, 5.24, 6.3], [3.34, 0.18, 5.49], [1.59, 9.05, 11.19], [1.66, 10.97, 4.77], [6.65, 10.84, 8.2], [11.16, 12.91, 8.42], [5.45, 11.27, 13.78], [13.2, 5.53, 0.54], [6.47, 1.84, 4.49], [11.56, 4.9, 10.32], [2.65, 2.39, 8.21], [13.04, 13.76, 11.91], [7.5, 1.55, 0.88], [13.38, 1.57, 10.5], [10.75, 11.37, 0.16], [8.65, 9.64, 10.65], [11.1, 10.77, 5.45], [5.71, 8.67, 9.09], [0.85, 2.97, 2.13], [2.16, 9.0, 7.8], [9.86, 14.13, 12.98], [3.18, 14.21, 13.7], [9.87, 7.22, 5.39], [9.69, 7.3, 13.97]], "Se": [[7.46, 7.37, 7.96], [0.79, 12.75, 11.02], [0.83, 7.69, 9.34], [11.64, 12.18, 10.71], [3.71, 2.26, 14.15], [9.34, 5.3, 12.68], [3.31, 7.74, 12.35], [11.98, 3.04, 11.8], [2.69, 5.17, 3.9], [10.97, 10.56, 7.85], [13.51, 10.41, 14.0], [13.52, 4.05, 3.65], [10.87, 1.94, 7.75], [13.98, 10.48, 3.36], [13.61, 7.1, 12.95], [6.52, 8.74, 11.34], [11.16, 5.18, 5.78], [10.59, 9.69, 1.89], [4.83, 7.46, 5.41], [8.61, 12.59, 0.16], [10.27, 8.99, 12.34], [9.41, 6.59, 3.11], [3.97, 7.83, 1.73], [5.8, 3.66, 3.07], [9.78, 1.82, 0.18], [1.49, 13.35, 4.39], [8.27, 0.79, 11.44], [1.19, 4.66, 0.45], [0.99, 2.06, 11.96], [4.77, 3.02, 7.21], [9.43, 4.27, 9.3], [11.89, 8.5, 5.14], [5.25, 5.21, 12.83], [7.39, 7.79, 0.33], [13.25, 1.8, 1.11], [5.39, 13.55, 13.04], [5.96, 12.32, 9.95], [5.38, 9.68, 4.96], [13.27, 13.37, 7.39], [7.5, 0.3, 2.98], [13.45, 7.33, 2.13], [5.23, 12.93, 5.51], [2.64, 0.03, 7.78], [11.92, 0.51, 4.37], [5.21, 11.53, 1.93], [13.24, 4.29, 8.66], [7.42, 0.9, 8.15], [3.06, 10.79, 13.64], [4.89, 2.19, 10.6], [3.8, 5.59, 9.36], [0.51, 10.52, 6.87], [8.4, 2.89, 5.48], [2.9, 10.41, 9.68], [1.29, 3.06, 6.3], [7.65, 3.8, 1.66], [0.35, 6.72, 6.08], [8.74, 10.36, 5.16], [11.92, 13.04, 1.49]]}}, "density": {"method": "The volume that VASP's r²SCAN+rVV10 gave after the learned potential's quench.", "known_error": "It was about 4% under the measured density in 32 chalcogenide glasses and films.", "g_per_cm3": 4.44}, "thermal_conductivity": {"method": "Calculated by the harmonic theory of Allen and Feldman, in r²SCAN+rVV10 without spin, by our plane-wave PAW DFT code. That relaxed the cell's atoms again at its volume, to 0.003 eV/Å, and found its force constants by perturbation theory, at 300 eV and Γ. They were interpolated to 4×4×4 wavevectors, with the long-ranged forces of the Born charges. A mode's diffusivity sums its couplings to the others by the heat flux, and we gave that sum's delta function a Gaussian's standard deviation of 0.39 meV, which is four spacings of the lower half of the modes. The modes have Bose–Einstein statistics, and the structure is frozen at every temperature. Anharmonicity, the long free paths of sound waves, any electrons' heat and a film's interfaces are left out.", "known_error": "It usually reads low, and it failed its check on changes. For about 35 chalcogenide glasses and films at room temperature, it gave a median of about 0.75 of the measured value, and 0.6 to 1.15 for eight in ten. Most bulk selenides read about 0.7, as did Ge₂Sb₂Te₅, the best-measured film, while one laboratory's films and two Te-rich glasses mostly read high. It followed the changes among bulk Ge–Ga–Se glasses, but among like tellurides it did worse than assuming none. Other temperatures are unchecked, and many such glasses soften or crystallise below 600 K.", "at_300_k_w_per_m_k": 0.154, "along_x_y_and_z_at_300_k_w_per_m_k": [0.124, 0.173, 0.165], "by_temperature_w_per_m_k": {"100 K": 0.136, "150 K": 0.146, "200 K": 0.151, "250 K": 0.153, "300 K": 0.154, "400 K": 0.156, "500 K": 0.156, "600 K": 0.157}}, "dielectric_response": {"method": "Perturbation theory in r²SCAN+rVV10 by our DFT code, on one shifted k-point, with the ions' part from the harmonic modes at Γ. One soft mode can dominate that part in a cell.", "known_error": "These weren't checked against measurements, and defect levels in a quenched cell's gap can inflate them. In 99 chalcogenide cells the electronic constant was a median 6% above that of a method in VASP, and the static one 9%.", "electronic_dielectric_constant": 8.08, "static_dielectric_constant": 10.4, "mean_born_charges_e": {"As": 1.5, "Se": -1.08}}, "run_times": ["r²SCAN+rVV10 relaxation, perturbation theory with a field and Allen–Feldman sums in our DFT code (100 atoms): 1,225 s on 16 vCPUs (AMD EPYC)."]}